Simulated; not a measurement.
{"formula": "KNaSmNbO5", "space_group": "P4/nmm", "property": "band gap under pressure", "method": {"name": "r²SCAN, from cells of slightly less and more volume with the shape and atoms relaxed, at 0 K", "program": "our DFT code", "known_error": "In our tests of r²SCAN on nine mostly stiff crystals without moments, the gap's dE/d ln V was on average 1.0 eV from the measured one and its dE/dP 7 meV per GPa, though a soft crystal's error per GPa can be many times that; none of those tests used our PAW files with 4f in the core."}, "notes": ["With 4f held in the core, the band edges are those of the other electrons, and the real crystal may have a 4f level between them.", "The remaining notes are on the crystal's structure and ground state.", "Sm is calculated as trivalent, with its 4f electrons held in the core, so their moment and levels are left out. Its PAW file is pslibrary's, regenerated with an added f projector that was set by agreement with VASP.", "Sm's empty 4f level may really lie below the conduction band, and narrow the gap.", "The gap in r²SCAN is usually too narrow, unless a real 4f level lies inside it."], "structure": {"origin_choice": 2, "cell": {"a": 5.685, "c": 8.23}, "sites": [["K", "2a", 0.75, 0.25, 0], ["Na", "2c", 0.25, 0.25, 0.2413], ["Sm", "2b", 0.75, 0.25, 0.5], ["Nb", "2c", 0.25, 0.25, 0.7414], ["O", "2c", 0.25, 0.25, 0.9651], ["O", "8j", 0.0186, 0.0186, 0.6692]], "relaxed_in": "r²SCAN", "starting_structure": "a calculated one from the Materials Project"}, "values": {"gap_slope_with_pressure_meV_per_GPa": 14.8, "gap_slope_with_log_volume_eV": -1.24, "least_direct_gap_slope_with_log_volume_eV": -1.25, "hydrostatic_bulk_modulus_GPa": 83.6}, "ground_state": {"method": "r²SCAN", "program": "our DFT code", "energy_above_hull_meV_per_atom": 0, "band_gap_eV": 3.94, "magnetic_order_without_4f_moments": "none"}, "notes_on_the_results": {"notes": ["With 2% less and more volume (steps of 0.02 in ln V), and the shape and atoms relaxed, the pressure changes by +1.76 and −1.58 GPa, which is a bulk modulus of 83.6 GPa. Each 1% of volume changes a by 0.25% and c by 0.51%.", "The r²SCAN gap changes by +23 meV when squeezed and by −27 meV when stretched, so dE/d ln V is −1.24 eV and dE/dP is 14.8 meV per GPa.", "The gap stays direct, so the least direct gap has nearly the same slope."]}, "run_times": {"this_property": ["Our DFT code, r²SCAN relaxation in a fixed cell, 5 runs (18 atoms, 150 k-points): from 9 s (2 steps) to 20 s (5 steps) on 16 vCPUs (AMD EPYC), summing to 77 s.", "Our DFT code, r²SCAN single point with band energies, 3 runs (18 atoms, 36 k-points): from 14 s (bands at 27 k-points) to 15 s (bands at 16 k-points) on 4 vCPUs (AMD EPYC), summing to 43 s.", "Together these used 23 vCPU-minutes."]}}